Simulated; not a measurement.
{"formula": "TlPbCeBr6", "space_group": "P-31c", "property": "electric field gradients and quadrupole couplings", "method": {"name": "r²SCAN+U (U = 1 eV on Ce)", "program": "dft", "known_error": "In our tests on 74 crystals, none a known magnet or with a U, 83 quadrupole couplings lay typically 10% from the measured ones, but small ones can be far off, and in four salts with nearly degenerate d orbitals Fe's Mössbauer splittings were mostly 1.6 to 3 times too large."}, "notes": ["The gradients are for atoms at rest. Vzz is the tensor's principal value of largest size. A coupling is the size of eQVzz/h, for the isotope's tabulated quadrupole moment Q (Stone, IAEA, INDC(NDS)-0833, 2021).", "Spin–orbit coupling is left out, which can move the gradients at and beside Tl, Pb and Ce. In our tests it moved some heavy elements' by next to nothing, and Bi's in Bi₂Se₃ by over half.", "We haven't compared a gradient at Tl and Pb with measurement, so the known error doesn't cover it.", "The gradients are those of the magnetic state, whose order, uneven filling of the orbitals or slight distortion can give a site a gradient or an asymmetry that the structure's symmetry forbids. Where it makes a site's atoms differ, the largest is given. An NQR line leaves out the hyperfine field of that order, which would split it.", "The remaining notes are on the crystal's structure and ground state.", "In our tests on UO₂, CeO₂ and CeF₃, the gap in r²SCAN+U was about 1 to 3 eV too narrow (against the measured gaps in Chen and Kaltsoyannis, J. Phys. Chem. C 126, 11426, 2022; Lukens et al., Chemical Science, 2023; and Itoh et al., Journal of Luminescence, 2009).", "r²SCAN+U can choose the wrong magnetic order, or give one to a crystal that really has none."], "caution": "The crystal's structure or ground state is in some doubt; see the notes after the results.", "structure": {"cell": {"a": 7.73, "c": 13.923}, "sites": [["Tl", "2b", 0, 0, 0], ["Pb", "2c", "1/3", "2/3", 0.25], ["Ce", "2d", "2/3", "1/3", 0.25], ["Br", "12i", 0.0105, 0.3682, 0.63]], "relaxed_in": "r²SCAN+U (U = 1 eV on Ce)", "starting_structure": "a calculated one from the Alexandria database"}, "values": {"sites": {"Tl": {"Vzz_1e21_V_per_m2": 1.1, "asymmetry": 0.0}, "Pb": {"Vzz_1e21_V_per_m2": 2.47, "asymmetry": 0.0}, "Ce": {"Vzz_1e21_V_per_m2": null}, "Br": {"Vzz_1e21_V_per_m2": -11.0, "asymmetry": 0.58, "Vzz_axis": "at 82° to its shortest bond (to Ce)", "isotope": "79Br", "quadrupole_coupling_size_MHz": 82.0, "highest_NQR_line_MHz": 43.3}}}, "ground_state": {"method": "r²SCAN+U", "program": "dft", "energy_above_hull_meV_per_atom": 28, "magnetic_order": "ferromagnetic", "kind_of_order_is_decided_in_this_method": false}, "notes_on_the_results": {"notes": ["In 10²¹ V/m², Vzz comes out as +1.11 (asymmetry 0.00) at Ce. That isn't given as a value, since the f shell may be partly filled, and this calculation can't be relied on for which of its orbitals are filled.", "By Löwdin's projections, Br's p orbital along the axis of Vzz holds 1.89 electrons, and the two across it 1.75 each on average. These counts move charge from anions to cations, so they compare only between sites with like neighbours, and to about 0.03 electron. In our tests an imbalance of under 0.2 electron followed the gradient poorly.", "The remaining notes are on the crystal's structure and ground state.", "The magnetic order is undecided, since the lowest states are too close to rank with confidence. The spins lie 7.7 Å or more apart and hardly couple, so they would be paramagnetic at all but the lowest temperatures.", "The electrons with a U may settle in several states, and this is the lowest that a search found in this cell."]}, "run_times": {"this_property": ["r²SCAN+U single point with electric field gradients (18 atoms, 75 k-points, spin-polarised): 48 s on 16 vCPUs (Intel Xeon).", "r²SCAN+U single point (18 atoms, 75 k-points, spin-polarised): 74 s on 16 vCPUs (Intel Xeon).", "Together these used 33 vCPU-minutes."]}}